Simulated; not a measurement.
{"formula": "ScCu4Al", "space_group": "F-43m", "property": "plasma frequency and Fermi velocity", "method": {"name": "r²SCAN", "program": "The DFT code and BoltzTraP2 26.3.1", "known_error": "In our tests on 28 metals, its plasma frequencies missed the measured ones by 13% in the median and were mostly too high, most of all in the magnets Fe and FeSn, at 1.7 and 2.6 times the measured."}, "notes": ["BoltzTraP2 interpolated the bands from 104 irreducible k-points. The sums over the Fermi surface are at 300 K, without spin–orbit coupling. The plasma frequency is Drude's, unscreened. All electrons are taken to have one mean free path λ, which isn't calculated. Correlations that make electrons heavier are left out."], "values": {"plasma_frequency_eV": 1.83, "rms_fermi_velocity_1e5_m_per_s": 3.93, "resistivity_times_mean_free_path_1e-16_ohm_m2": 70.3}, "structure": {"cell": {"a": 6.893}, "sites": [["Sc", "4a", 0, 0, 0], ["Cu", "16e", 0.6247, 0.6247, 0.6247], ["Al", "4c", 0.25, 0.25, 0.25]], "relaxed_in": "r²SCAN", "starting_structure": "a calculated one from the Alexandria database"}, "ground_state": {"method": "r²SCAN", "program": "dft", "energy_above_hull_meV_per_atom": 0, "magnetic_order": "none"}, "notes_on_the_results": {"notes": ["On their own k-mesh, these sums have 0.11 states per eV and atom at the Fermi level."]}, "run_times": {"this_property": ["r²SCAN single point with band energies, 3 runs (6 atoms, 8×8×8 k-mesh): from 8 s (bands at 45 k-points) to 20 s (bands at 320 k-points) on 4 vCPUs (AMD EPYC), summing to 40 s.", "BoltzTraP2, band interpolation and Boltzmann transport, 2 runs (6 atoms, 3 bands): 4 s (45 irreducible k-points) and 4 s (104 irreducible k-points) on 4 vCPUs (AMD EPYC).", "Together these used 3.2 vCPU-minutes."]}}